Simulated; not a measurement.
{"formula": "CuHgInTe3", "space_group": "Cm", "property": "effective masses", "method": {"name": "HSE06 with spin–orbit coupling and without phonons, as the bare bands' conductivity masses, averaged over each edge's carriers at 300 K", "program": "dft"}, "notes": ["The remaining notes are on the crystal's structure and ground state.", "r²SCAN+rVV10 puts Cu's and Ag's filled d levels too high, so such a compound's gap is typically 0.6 to 1.1 eV too narrow, and can close."], "caution": "Some of these results are doubtful; see the notes after them.", "structure": {"cell": {"a": 14.804, "b": 4.452, "c": 6.318, "beta": 115.28}, "sites": [["Cu", "2a", 0, 0, 0], ["Hg", "2a", 0.3405, 0, 0.324], ["In", "2a", 0.6625, 0, 0.6391], ["Te", "2a", 0.1544, 0, 0.9096], ["Te", "2a", 0.5006, 0, 0.2007], ["Te", "2a", 0.8449, 0, 0.605]], "relaxed_in": "r²SCAN+rVV10", "starting_structure": "a calculated one, made by putting other elements into a structure from the Materials Project or the Crystallography Open Database and relaxing it with the learned potential PET-OMat"}, "values": {"electron_mass_mₑ": 0.052, "electron_mass_in_the_lightest_direction_mₑ": 0.048, "electron_mass_in_the_heaviest_direction_mₑ": 0.057, "electron_density_of_states_mass_mₑ": 0.046, "effective_density_of_conduction_states_at_300_K_per_cm3": 2.5e+17, "hole_mass_mₑ": 0.38, "hole_mass_in_the_lightest_direction_mₑ": 0.24, "hole_mass_in_the_heaviest_direction_mₑ": 0.8, "hole_density_of_states_mass_mₑ": 0.36, "effective_density_of_valence_states_at_300_K_per_cm3": 5.5e+18}, "ground_state": {"method": "r²SCAN+rVV10", "program": "dft", "energy_above_hull_meV_per_atom": 4, "magnetic_order": "none"}, "notes_on_the_results": {"notes": ["Electrons at 300 K, from the DFT code's levels in HSE06, with spin–orbit coupling. The sums are on a k-mesh of 225,792 points, which is filled where there are carriers. HSE06's levels were found at 144 distinct points, and give a gap of 0.33 eV. The electrons lie in one valley at Γ.", "Over all their valleys, the conductivity mass is 0.048 mₑ at 20° from c, 0.053 at 20° from the normal to the bc plane and 0.057 along b, with a harmonic mean of 0.052. The density-of-states mass is 0.046 mₑ, and so the complexity factor is 0.8, which is that mass over the conductivity mass's harmonic mean in all three directions, both unrounded, to the power 3/2. Among the calculated states within 0.1 eV of the edge, the next band lies at least 1.97 eV higher at the same wavevector.", "By our limits, HSE06 was made self-consistent on a thinned k-mesh here. In our tests such a mesh left light masses up to 7% off where the direct gap was under 0.8 eV.", "The least direct gap is only 0.33 eV. Light masses often go nearly as that gap, and then share HSE06's error in it. Their mean at 300 K can be well above the mass at the edge itself.", "Holes at 300 K, from the DFT code's levels in HSE06, with spin–orbit coupling. The sums are on a k-mesh of 52,224 points, which is filled where there are carriers. HSE06's levels were found at 604 distinct points, and give a gap of 0.33 eV. The holes lie in one valley at Γ.", "Over all their valleys, the conductivity mass is 0.24 mₑ along b, 0.42 at 8° from c and 0.80 at 8° from the normal to the bc plane, with a harmonic mean of 0.38. The density-of-states mass is 0.36 mₑ, and so the complexity factor is 0.9, which is that mass over the conductivity mass's harmonic mean in all three directions, both unrounded, to the power 3/2. Among the calculated states within 0.1 eV of the edge, the next band lies at least 0.04 eV lower at the same wavevector.", "These values aren't quite converged: between two k-meshes the masses differ by up to 6%, and the complexity factors by up to 8%."], "on_the_method": {"known_error": "We have no test on so narrow a gap, and in our tests on 15 crystals without moments and with gaps over 1 eV, HSE06's electron masses were typically 10% from the measured ones, while holes' are less sure."}}, "run_times": {"this_property": ["HSE06 single point with band energies, 2 runs (6 atoms, 72 k-points): 73 s (bands at 1 k-point) and 1.7 min (bands at 5 k-points) on 16 vCPUs (AMD EPYC).", "HSE06 single point (6 atoms, 72 k-points): 60 s on 16 vCPUs (AMD EPYC).", "r²SCAN single point with band energies, 2 runs (6 atoms, 50 k-points, bands at 64 k-points): 16 to 17 s each on 4 vCPUs (AMD EPYC).", "HSE06+SOC single point with band energies, 59 runs (6 atoms, 50 k-points): from 5.0 min (bands at 1 k-point) to 40 min (bands at 16 k-points) on 16 vCPUs, summing to 14 h.", "Together these used 228 vCPU-hours."]}}